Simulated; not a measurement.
{"formula": "Pu4C2Br5", "space_group": "C2/m", "property": "electric field gradients and quadrupole couplings", "method": {"name": "r²SCAN+rVV10", "program": "dft", "known_error": "In our tests on 74 crystals, none a known magnet or with a U, 83 quadrupole couplings lay typically 10% from the measured ones, but small ones can be far off, and in four salts with nearly degenerate d orbitals Fe's Mössbauer splittings were mostly 1.6 to 3 times too large."}, "notes": ["The gradients are for atoms at rest. Vzz is the tensor's principal value of largest size. A coupling is the size of eQVzz/h, for the isotope's tabulated quadrupole moment Q (Stone, IAEA, INDC(NDS)-0833, 2021). A site's number counts its element's sites in the structure's order.", "Spin–orbit coupling is left out, which can move the gradients at and beside Pu. In our tests it moved some heavy elements' by next to nothing, and Bi's in Bi₂Se₃ by over half.", "The gradients are those of the magnetic state, whose order, uneven filling of the orbitals or slight distortion can give a site a gradient or an asymmetry that the structure's symmetry forbids. Where it makes a site's atoms differ, the largest is given. An NQR line leaves out the hyperfine field of that order, which would split it.", "The remaining notes are on the crystal's structure and ground state.", "A partly filled 5f shell has several states in r²SCAN, and a calculation can end in one that is up to 0.1 eV per atom above the lowest, with another gap and another ranking of the magnetic orders. In our tests, r²SCAN's volumes for metals with moments on plutonium ran from 6% too small to 10% too large.", "The ground state's moments on plutonium are the spins alone, without the orbital moments that spin–orbit coupling brings. The real moments on plutonium, and their order, may be quite different, and in many such metals they vanish.", "DFT can miss strong correlation in the 5f bands of plutonium, so the real states at the Fermi level may be quite different.", "Without a U, r²SCAN+rVV10 can turn an insulating oxide or halide with moments into a metal.", "r²SCAN+rVV10 can give a metal moments that are too large, or that the real one lacks, and can choose the wrong order."], "caution": "Some of these results are doubtful; see the notes after them.", "values": {"sites": {"Pu1": {"Vzz_1e21_V_per_m2": null}, "Pu2": {"Vzz_1e21_V_per_m2": null}, "C": {"Vzz_1e21_V_per_m2": -1.77, "asymmetry": 0.25}, "Br1": {"Vzz_1e21_V_per_m2": -15.5, "asymmetry": 0.6, "Vzz_axis": "at 90° to its shortest bond (to Pu)", "isotope": "79Br", "quadrupole_coupling_size_MHz": 116, "highest_NQR_line_MHz": 61.3}, "Br2": {"Vzz_1e21_V_per_m2": 5.11, "asymmetry": 0.87, "Vzz_axis": "towards a neighbouring Pu", "isotope": "79Br", "quadrupole_coupling_size_MHz": 38.2, "highest_NQR_line_MHz": 21.4}, "Br3": {"Vzz_1e21_V_per_m2": 2.74, "asymmetry": 0.97, "Vzz_axis": "along c", "isotope": "79Br", "quadrupole_coupling_size_MHz": 20.5, "highest_NQR_line_MHz": 11.7}}}, "structure": {"cell": {"a": 18.138, "b": 3.756, "c": 8.133, "beta": 100.35}, "sites": [["Pu", "4i", 0.1663, 0, 0.5627], ["Pu", "4i", 0.4972, 0, 0.2995], ["C", "4i", 0.0397, 0, 0.5136], ["Br", "2a", 0, 0, 0], ["Br", "4i", 0.3367, 0, 0.7184], ["Br", "4i", 0.3335, 0, 0.1608]], "relaxed_in": "r²SCAN+rVV10", "starting_structure": "a calculated one from the Alexandria database"}, "ground_state": {"method": "r²SCAN+rVV10", "program": "dft", "energy_above_hull_meV_per_atom": 0, "magnetic_order": "ferromagnetic", "kind_of_order_is_decided_in_this_method": false}, "notes_on_the_results": {"notes": ["In 10²¹ V/m², Vzz comes out as +16.6 (asymmetry 0.98) at Pu1 and +24.8 (asymmetry 0.01) at Pu2. That isn't given as a value, since the f shell may be partly filled, and this calculation can't be relied on for which of its orbitals are filled.", "By Löwdin's projections, Br1's p orbital along the axis of Vzz holds 1.85 electrons, and the two across it 1.70 each on average; Br2's p orbital along the axis of Vzz holds 1.69 electrons, and the two across it 1.73 each on average; Br3's p orbital along the axis of Vzz holds 1.72 electrons, and the two across it 1.73 each on average. These counts move charge from anions to cations, so they compare only between sites with like neighbours, and to about 0.03 electron. In our tests an imbalance of under 0.2 electron followed the gradient poorly.", "At C, a coarser mesh of k-points may change the gradient by up to a quarter, or by 0.04 × 10²¹ V/m² where it is small.", "Where the asymmetry is near 1, Vzz's sign and axis say little.", "The remaining notes are on the crystal's structure and ground state.", "The magnetic order is undecided, since the lowest states are too close to rank with confidence.", "Spin–orbit coupling takes the ground state's density of states at the Fermi level from 0.43 to 0.13 per eV per atom."]}, "run_times": {"this_property": ["r²SCAN+rVV10 single point with electric field gradients, 2 runs (11 atoms, spin-polarised): 3.5 min (405 k-points) and 11 min (756 k-points) on 16 vCPUs (Intel Xeon).", "r²SCAN+rVV10 single point (11 atoms, 400 k-points, spin-polarised): 3.7 min on 16 vCPUs (Intel Xeon).", "Together these used 4.9 vCPU-hours."]}}